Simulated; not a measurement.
{"series": "Core levels after adsorption of the fluoromethanes on Ru(0001), with a quarter layer of O in hcp hollows (2×2)", "what_changes": "the number of F", "about": "These values are gathered from the members' own records, and the series may have further members that aren't given here. A pair of members is compared in the methods that have both. The methods disagree on it if two put it in opposite orders, each by more than any stated margin, and it's otherwise too close to tell if one is within that margin. Signs are counted likewise. A percentage is null where the mean size is within the margin. Agreement between methods doesn't show that they're right.", "quantities": [{"quantity": "F 1s binding energy from the Fermi level, in eV", "methods_and_checks": ["Plane-wave PAW DFT in VASP 6.6.1, as the difference of total energies with and without a core hole, corrected on a surface for the hole's periodic images. Each functional takes the same structure, which r²SCAN+rVV10 in our DFT code relaxed, mostly from a learned potential's proposal. Each element's binding energies are tied to one measured line, so the functionals' agreement on their size shows little, and it's their changes between members that test them. The runs have a frozen core, and on our test molecules r²SCAN's 2p shifts of Al, Si, P and S were on average 6 to 7% larger than all-electron PySCF's, by up to 0.6 eV, and some metals' were off by as large a share or more. A small shift whose initial- and final-state parts nearly cancel can be off by a larger one. A member with unlike atoms of an element gives the sort that its note names. Unless the quantity names an element, that atom can be of another element from one member to the next, as the one that binds comes first. Outside metals each face has its own zero, its vacuum level, so a change of binding energy between faces includes that of their potentials, and spectra wouldn't show it as it stands. Members can differ in their site and coverage, and their own records have the known errors."], "members": [{"member": "CH3F", "note": "1s of F in CH3F, bonded to C, and to Ru of the surface; its sort is unchecked against measurements", "r²SCAN": 686.54, "RPBE": 686.43, "PBEsol": 686.41}, {"member": "CH2F2", "note": "1s of F in CH2F2, bonded to C, and to Ru of the surface; its sort is unchecked against measurements", "r²SCAN": 686.87, "RPBE": 686.77, "PBEsol": 686.74}], "agreement": {"margin": 0.1, "all methods": {"on_each_member's_sign": {"agree": 2, "disagree": 0}, "on_each_pair's_order": {"agree": 1, "disagree": 0}}, "RPBE against r²SCAN": {"on_each_member's_sign": {"agree": 2, "disagree": 0}, "on_each_pair's_order": {"agree": 1, "disagree": 0}, "mean_difference": -0.105, "mean_absolute_difference_as_percent_of_the_mean_size": 0.0, "mean_absolute_difference_in_changes_between_members_as_percent_of_their_mean_size": 3.0}, "PBEsol against r²SCAN": {"on_each_member's_sign": {"agree": 2, "disagree": 0}, "on_each_pair's_order": {"agree": 1, "disagree": 0}, "mean_difference": -0.13, "mean_absolute_difference_as_percent_of_the_mean_size": 0.0, "mean_absolute_difference_in_changes_between_members_as_percent_of_their_mean_size": 0.0}}}, {"quantity": "shift of the named atom's line from the free molecule's, in eV", "methods_and_checks": ["Plane-wave PAW DFT in VASP 6.6.1, as the difference of total energies with and without a core hole, corrected on a surface for the hole's periodic images. Each functional takes the same structure, which r²SCAN+rVV10 in our DFT code relaxed, mostly from a learned potential's proposal. Each element's binding energies are tied to one measured line, so the functionals' agreement on their size shows little, and it's their changes between members that test them. The runs have a frozen core, and on our test molecules r²SCAN's 2p shifts of Al, Si, P and S were on average 6 to 7% larger than all-electron PySCF's, by up to 0.6 eV, and some metals' were off by as large a share or more. A small shift whose initial- and final-state parts nearly cancel can be off by a larger one. A member with unlike atoms of an element gives the sort that its note names. Unless the quantity names an element, that atom can be of another element from one member to the next, as the one that binds comes first. Outside metals each face has its own zero, its vacuum level, so a change of binding energy between faces includes that of their potentials, and spectra wouldn't show it as it stands. Members can differ in their site and coverage, and their own records have the known errors."], "members": [{"member": "CH3F", "note": "1s of F in CH3F, bonded to C, and to Ru of the surface; counted from free CH3F's F bonded to C; its sort is unchecked against measurements", "r²SCAN": -1.1, "RPBE": -1.38, "PBEsol": -1.25}, {"member": "CH2F2", "note": "1s of F in CH2F2, bonded to C, and to Ru of the surface; counted from free CH2F2's F bonded to C; its sort is unchecked against measurements", "r²SCAN": -1.63, "RPBE": -1.83, "PBEsol": -1.72}], "agreement": {"margin": 0.1, "all methods": {"on_each_member's_sign": {"agree": 2, "disagree": 0}, "on_each_pair's_order": {"agree": 1, "disagree": 0}}, "RPBE against r²SCAN": {"on_each_member's_sign": {"agree": 2, "disagree": 0}, "on_each_pair's_order": {"agree": 1, "disagree": 0}, "mean_difference": -0.24, "mean_absolute_difference_as_percent_of_the_mean_size": 17.6, "mean_absolute_difference_in_changes_between_members_as_percent_of_their_mean_size": 15.1}, "PBEsol against r²SCAN": {"on_each_member's_sign": {"agree": 2, "disagree": 0}, "on_each_pair's_order": {"agree": 1, "disagree": 0}, "mean_difference": -0.12, "mean_absolute_difference_as_percent_of_the_mean_size": 8.8, "mean_absolute_difference_in_changes_between_members_as_percent_of_their_mean_size": 11.3}}}, {"quantity": "C 1s binding energy from the Fermi level, in eV", "methods_and_checks": ["Plane-wave PAW DFT in VASP 6.6.1, as the difference of total energies with and without a core hole, corrected on a surface for the hole's periodic images. Each functional takes the same structure, which r²SCAN+rVV10 in our DFT code relaxed, mostly from a learned potential's proposal. Each element's binding energies are tied to one measured line, so the functionals' agreement on their size shows little, and it's their changes between members that test them. The runs have a frozen core, and on our test molecules r²SCAN's 2p shifts of Al, Si, P and S were on average 6 to 7% larger than all-electron PySCF's, by up to 0.6 eV, and some metals' were off by as large a share or more. A small shift whose initial- and final-state parts nearly cancel can be off by a larger one. A member with unlike atoms of an element gives the sort that its note names. Unless the quantity names an element, that atom can be of another element from one member to the next, as the one that binds comes first. Outside metals each face has its own zero, its vacuum level, so a change of binding energy between faces includes that of their potentials, and spectra wouldn't show it as it stands. Members can differ in their site and coverage, and their own records have the known errors."], "members": [{"member": "CH3F", "note": "1s of C in CH3F, bonded to 3 H and F; its sort is unchecked against measurements", "r²SCAN": 286.87, "RPBE": 286.72, "PBEsol": 286.57}, {"member": "CH2F2", "note": "1s of C in CH2F2, bonded to 2 H and 2 F; its sort is unchecked against measurements", "r²SCAN": 289.28, "RPBE": 289.07, "PBEsol": 288.96}], "agreement": {"margin": 0.1, "all methods": {"on_each_member's_sign": {"agree": 2, "disagree": 0}, "on_each_pair's_order": {"agree": 1, "disagree": 0}}, "RPBE against r²SCAN": {"on_each_member's_sign": {"agree": 2, "disagree": 0}, "on_each_pair's_order": {"agree": 1, "disagree": 0}, "mean_difference": -0.18, "mean_absolute_difference_as_percent_of_the_mean_size": 0.1, "mean_absolute_difference_in_changes_between_members_as_percent_of_their_mean_size": 2.5}, "PBEsol against r²SCAN": {"on_each_member's_sign": {"agree": 2, "disagree": 0}, "on_each_pair's_order": {"agree": 1, "disagree": 0}, "mean_difference": -0.31, "mean_absolute_difference_as_percent_of_the_mean_size": 0.1, "mean_absolute_difference_in_changes_between_members_as_percent_of_their_mean_size": 0.8}}}, {"quantity": "shift from the substrate's own line, of a surface atom that the species has changed, in eV", "methods_and_checks": ["Plane-wave PAW DFT in VASP 6.6.1, as the difference of total energies with and without a core hole, corrected on a surface for the hole's periodic images. Each functional takes the same structure, which r²SCAN+rVV10 in our DFT code relaxed, mostly from a learned potential's proposal. Each element's binding energies are tied to one measured line, so the functionals' agreement on their size shows little, and it's their changes between members that test them. The runs have a frozen core, and on our test molecules r²SCAN's 2p shifts of Al, Si, P and S were on average 6 to 7% larger than all-electron PySCF's, by up to 0.6 eV, and some metals' were off by as large a share or more. A small shift whose initial- and final-state parts nearly cancel can be off by a larger one. A member with unlike atoms of an element gives the sort that its note names. Unless the quantity names an element, that atom can be of another element from one member to the next, as the one that binds comes first. Outside metals each face has its own zero, its vacuum level, so a change of binding energy between faces includes that of their potentials, and spectra wouldn't show it as it stands. Members can differ in their site and coverage, and their own records have the known errors."], "members": [{"member": "CH3F", "note": "3d5/2 of surface Ru bonded to 9 Ru, and to F of the species; its sort is unchecked against measurements", "r²SCAN": -0.38, "RPBE": -0.37, "PBEsol": -0.33}, {"member": "CH2F2", "note": "3d5/2 of surface Ru bonded to 9 Ru, and to F of the species; its sort is unchecked against measurements", "r²SCAN": -0.4, "RPBE": -0.39, "PBEsol": -0.35}], "agreement": {"margin": 0.1, "all methods": {"on_each_member's_sign": {"agree": 2, "disagree": 0}, "on_each_pair's_order": {"agree": 0, "disagree": 0, "too_close_to_tell": 1}}, "RPBE against r²SCAN": {"on_each_member's_sign": {"agree": 2, "disagree": 0}, "on_each_pair's_order": {"agree": 0, "disagree": 0, "too_close_to_tell": 1}, "mean_difference": 0.01, "mean_absolute_difference_as_percent_of_the_mean_size": 2.6, "mean_absolute_difference_in_changes_between_members_as_percent_of_their_mean_size": null}, "PBEsol against r²SCAN": {"on_each_member's_sign": {"agree": 2, "disagree": 0}, "on_each_pair's_order": {"agree": 0, "disagree": 0, "too_close_to_tell": 1}, "mean_difference": 0.05, "mean_absolute_difference_as_percent_of_the_mean_size": 12.8, "mean_absolute_difference_in_changes_between_members_as_percent_of_their_mean_size": null}}}]}